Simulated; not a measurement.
{"formula": "CuBe2GaSe4", "space_group": "I-42m", "property": "effective masses", "method": {"name": "r²SCAN without spin–orbit coupling or phonons, as the bare bands' conductivity masses, averaged over each edge's carriers at 300 K", "program": "The DFT code and BoltzTraP2 26.3.1", "known_error": "In our tests against HSE06 with spin–orbit coupling, r²SCAN's mean masses were 8% off for the electrons of 12 semiconductors and 13% off for the holes of nine, which were mostly too light."}, "notes": ["A carrier's mass is the harmonic mean over directions.", "The distance to the next band is the least at one k-point, among the states within 0.1 eV of the edge.", "Spin–orbit coupling splits a degenerate valence top, and can make the holes' density-of-states mass lighter.", "Coordinates of k are in the reciprocal axes of the conventional cell.", "The remaining notes are on the crystal's structure and ground state.", "r²SCAN puts Cu's and Ag's filled d levels too high, so such a compound's gap is typically 0.6 to 1.1 eV too narrow, and can close."], "structure": {"cell": {"a": 5.371, "c": 10.768}, "sites": [["Cu", "2a", 0, 0, 0], ["Be", "4d", 0, 0.5, 0.25], ["Ga", "2b", 0, 0, 0.5], ["Se", "8i", 0.2481, 0.2481, 0.1355]], "relaxed_in": "r²SCAN", "starting_structure": "a calculated one, made by putting other elements into a structure from the Materials Project or the Crystallography Open Database and relaxing it with the learned potential PET-OMat"}, "values": {"electron_mass_mₑ": 0.49, "electron_masses_by_direction_mₑ": {"in the ab plane": 0.52, "along c": 0.44}, "electron_density_of_states_mass_mₑ": 0.49, "effective_density_of_conduction_states_at_300_K_per_cm3": 8.6e+18, "conduction_bottom_at": "zone-boundary point k = (0, 0, 1)", "distance_to_the_next_conduction_band_eV": 0.32, "hole_mass_mₑ": 0.71, "hole_masses_by_direction_mₑ": {"in the ab plane": 0.67, "along c": 0.83}, "hole_density_of_states_mass_mₑ": 1.7, "effective_density_of_valence_states_at_300_K_per_cm3": 5.4e+19, "valence_top_at": "Γ", "distance_to_the_next_valence_band_eV": 0.0}, "ground_state": {"method": "r²SCAN", "program": "dft", "energy_above_hull_meV_per_atom": 26, "magnetic_order": "none"}, "notes_on_the_results": {"notes": ["Two bands meet at the valence top."]}, "run_times": {"this_property": ["r²SCAN single point with band energies, 2 runs (8 atoms, 75 k-points): 18 s (bands at 46 k-points) and 24 s (bands at 170 k-points) on 4 vCPUs.", "r²SCAN single point with band energies, 4 runs (8 atoms, 75 k-points): from 9 s to 24 s (both of those: bands at 320 k-points) on 16 vCPUs, summing to 60 s.", "BoltzTraP2, band interpolation and Boltzmann transport (8 atoms, 6 bands, 654 irreducible k-points): 35 s on 4 vCPUs (AMD EPYC).", "Together these used 21 vCPU-minutes."]}}